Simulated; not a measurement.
{"material": "amorphous Si₇₈Mg₁₄Ge₈ oxide", "family": "silicate glasses and oxynitrides", "design": {"base": "Si", "second": "Mg", "second_percent": 14, "third": "Ge", "third_percent": 8, "fourth": null, "fourth_percent": 0, "nitrogen": 0}, "nominal_atomic_percent": {"Ge": 2.8, "Mg": 4.9, "O": 65.03, "Si": 27.27}, "method": "One cell of this glass, which learned potentials quenched from the melt and DFT then relaxed. One cell's values scatter about the glass's. Springs kept the hot anions from pairing. So fast a quench leaves more disorder than a real glass has, and the composition may really crystallise or unmix. VASP then calculated the cells in r²SCAN+rVV10 at one k-point, without spin. A cell counts as relaxed if no force is over 0.15 eV/Å. A learned potential proposes how the ions follow a strain or a field, and directions in which it slides are pinned. That can leave one cell's modulus a fifth too high. The moduli are Voigt's averages, an upper bound. Neighbours are counted within 1.32 times the cation's usual distance to its three nearest anions, and their means are over the cations. The mean bond length averages each kind of bond's median. The formation energy is from the elements' crystals and molecules, whose runs had their own cutoff and k-meshes, with no correction. The electrons' responses are plain r²SCAN's. The spectrum is of independent electrons on a finer mesh, with the empty bands raised by HSE06's shift. Tauc's line is fitted where α is 30,000 to 200,000 per cm, and no gap is given where it ends well below the cells' lowest transitions. The index is at 633 nm, from ε∞ in a finite field, with that spectrum's dispersion.", "check_against_measurements": {"summary": "Against measurements on dense films and bulk glasses of oxides and oxynitrides, this method's mean error, and its root-mean-square error in a change, were: density 1% low and 5% (45 cases); Young's modulus 18% low and 21% (29 cases); index 1% high and 3% (34 cases); dielectric constant κ 3% low and 37% (76 cases); Tauc gap 13% low and 23% (31 cases, and 1 with no value). Over amorphous materials of all sorts, they were 1% high and 2% for 50 bond lengths, and 1% high and 13% for 53 coordination numbers. No formation energy or thermal conductivity was compared.", "properties": {"density": {"bar": "met", "least_change_taken_as_resolved": "12%"}, "Young's modulus": {"bar": "missed, with an error in a change of 21% (23% among films), against a bar of 11% and 64% for predicting no change", "least_change_taken_as_resolved": "26%"}, "refractive index": {"bar": "missed, with an error in a change of 4.1% among films, against a bar of 3.5% and 19% for predicting no change", "least_change_taken_as_resolved": "7%"}, "dielectric constant κ": {"bar": "missed, with an error in a change of 37% (45% among films), against a bar of 15% and 90% for predicting no change", "least_change_taken_as_resolved": "57%"}, "Tauc gap": {"bar": "missed, with an error in a change of 23%, against a bar of 9% and 39% for predicting no change", "least_change_taken_as_resolved": "26%"}, "mean bond length": {"bar": "missed, with an error in a change of 2.7% among films, against a bar of 2% and 22% for predicting no change", "least_change_taken_as_resolved": "4%"}, "mean coordination number": {"bar": "missed, with an error in a change of 13% (15% among films), against a bar of 10% and 69% for predicting no change", "least_change_taken_as_resolved": "17%"}}}, "atoms_in_the_cell": {"Ge": 3, "Mg": 5, "O": 65, "Si": 27}, "density_g_per_cm3": 2.367, "youngs_modulus_gpa": 56.069, "mean_coordination": 4.114, "mean_bond_length_angstrom": 1.705, "formation_energy_ev_per_atom": -2.844, "static_dielectric_constant": 4.703, "refractive_index": 1.486, "tauc_gap_ev": 6.108, "bulk_modulus_gpa": 34.61, "shear_modulus_gpa": 22.792, "electronic_dielectric_constant": 2.184, "hse06_gap_between_levels_at_gamma_ev": 5.173, "failures": [], "structure_from_the_learned_potential": {"cubic_cell_side_angstrom": 11.444, "positions_angstrom": {"Ge": [[8.745, 6.399, 1.33], [6.709, 10.458, 10.913], [1.668, 10.442, 6.628]], "Mg": [[0.836, 8.567, 3.412], [9.068, 7.061, 4.105], [7.068, 9.261, 6.399], [9.277, 4.265, 3.075], [9.744, 10.67, 10.584]], "O": [[3.099, 9.553, 7.093], [7.345, 7.928, 4.91], [4.633, 2.8, 6.943], [8.2, 5.599, 7.196], [6.183, 8.995, 10.167], [9.888, 6.019, 2.516], [3.543, 2.811, 9.28], [6.78, 3.826, 5.942], [10.538, 8.506, 4.239], [5.495, 2.001, 4.619], [3.925, 1.581, 1.393], [4.182, 5.805, 9.115], [3.301, 6.932, 6.774], [5.257, 8.184, 7.838], [8.561, 10.348, 3.203], [8.141, 7.822, 2.259], [2.322, 11.285, 2.632], [7.802, 8.125, 8.011], [9.744, 7.588, 6.406], [10.577, 3.011, 2.864], [1.65, 0.71, 0.234], [6.335, 2.59, 0.778], [1.635, 2.333, 2.337], [7.714, 9.969, 0.797], [11.324, 2.597, 0.368], [8.886, 6.851, 11.147], [10.658, 1.124, 7.189], [0.858, 4.694, 1.619], [7.781, 4.832, 1.435], [1.383, 11.347, 8.084], [10.168, 8.927, 10.118], [1.888, 6.814, 9.074], [6.116, 9.148, 2.952], [2.411, 4.608, 7.65], [2.262, 9.331, 4.386], [3.102, 5.447, 2.769], [10.499, 0.013, 0.688], [5.953, 3.912, 8.99], [8.638, 5.173, 4.648], [8.103, 1.294, 7.546], [5.457, 4.327, 2.467], [6.575, 6.501, 9.493], [5.293, 6.665, 3.616], [4.312, 11.123, 4.287], [11.072, 0.771, 9.815], [1.05, 2.499, 8.402], [1.199, 7.225, 2.295], [5.799, 1.343, 8.846], [9.928, 6.633, 8.83], [2.488, 6.204, 0.265], [6.549, 10.563, 7.653], [9.304, 3.297, 6.375], [4.459, 4.438, 4.837], [9.018, 10.013, 5.81], [6.836, 11.145, 4.922], [5.51, 0.107, 0.028], [5.579, 4.997, 11.342], [7.819, 11.332, 9.829], [0.171, 9.524, 6.496], [4.958, 8.625, 5.37], [1.521, 4.432, 10.085], [0.038, 6.617, 10.875], [9.101, 1.031, 5.037], [6.121, 0.619, 2.541], [1.973, 0.191, 5.37]], "Si": [[2.724, 10.831, 4.133], [1.48, 6.024, 10.463], [9.306, 1.698, 6.538], [1.887, 5.931, 1.782], [5.554, 5.279, 9.75], [8.927, 6.947, 7.65], [10.191, 7.367, 10.262], [4.976, 2.691, 8.519], [4.524, 5.241, 3.424], [2.943, 6.068, 8.095], [5.653, 0.5, 4.096], [6.284, 4.194, 1.105], [7.045, 0.407, 8.377], [5.476, 1.258, 1.186], [10.325, 8.965, 5.75], [0.043, 1.032, 0.003], [8.448, 11.054, 4.651], [7.608, 9.366, 2.297], [0.328, 1.079, 8.365], [2.136, 3.559, 8.878], [0.324, 3.192, 1.847], [4.082, 8.353, 6.717], [8.239, 4.482, 6.026], [5.913, 8.032, 4.166], [2.385, 1.115, 1.624], [6.421, 7.997, 8.926], [5.319, 3.286, 5.572]]}}, "structure_relaxed_by_dft": {"cubic_cell_side_angstrom": 11.445, "positions_angstrom": {"Ge": [[8.755, 6.406, 1.331], [6.712, 10.458, 10.912], [1.671, 10.441, 6.629]], "Mg": [[0.837, 8.551, 3.429], [9.071, 7.062, 4.112], [7.071, 9.272, 6.392], [9.257, 4.272, 3.064], [9.733, 10.685, 10.58]], "O": [[3.106, 9.558, 7.1], [7.349, 7.932, 4.912], [4.629, 2.793, 6.948], [8.201, 5.603, 7.191], [6.191, 8.991, 10.167], [9.902, 6.023, 2.519], [3.545, 2.81, 9.292], [6.777, 3.82, 5.95], [10.537, 8.519, 4.23], [5.5, 2.0, 4.62], [3.925, 1.583, 1.39], [4.184, 5.809, 9.128], [3.308, 6.932, 6.781], [5.268, 8.19, 7.83], [8.558, 10.357, 3.204], [8.153, 7.829, 2.261], [2.324, 11.292, 2.636], [7.815, 8.131, 8.003], [9.746, 7.581, 6.391], [10.576, 3.029, 2.872], [1.641, 0.711, 0.234], [6.338, 2.587, 0.783], [1.631, 2.335, 2.33], [7.718, 9.973, 0.797], [11.319, 2.598, 0.374], [8.886, 6.856, 11.146], [10.659, 1.125, 7.191], [0.864, 4.698, 1.619], [7.788, 4.834, 1.432], [1.374, 11.341, 8.089], [10.156, 8.935, 10.122], [1.886, 6.817, 9.076], [6.116, 9.147, 2.949], [2.418, 4.606, 7.658], [2.248, 9.34, 4.407], [3.107, 5.446, 2.767], [10.486, 0.012, 0.692], [5.955, 3.913, 8.985], [8.616, 5.176, 4.638], [8.101, 1.295, 7.54], [5.463, 4.329, 2.466], [6.587, 6.501, 9.479], [5.3, 6.662, 3.61], [4.307, 11.12, 4.303], [11.068, 0.776, 9.821], [1.053, 2.492, 8.415], [1.231, 7.246, 2.275], [5.803, 1.341, 8.856], [9.936, 6.639, 8.827], [2.496, 6.197, 0.256], [6.558, 10.554, 7.664], [9.305, 3.304, 6.377], [4.46, 4.437, 4.838], [9.019, 10.013, 5.811], [6.834, 11.139, 4.929], [5.515, 0.106, 0.031], [5.589, 4.998, 11.341], [7.83, 11.334, 9.829], [0.166, 9.522, 6.507], [4.953, 8.621, 5.363], [1.513, 4.434, 10.087], [0.032, 6.618, 10.88], [9.101, 1.035, 5.039], [6.117, 0.612, 2.546], [1.962, 0.197, 5.372]], "Si": [[2.718, 10.84, 4.137], [1.475, 6.027, 10.463], [9.307, 1.703, 6.54], [1.898, 5.932, 1.776], [5.566, 5.282, 9.747], [8.932, 6.949, 7.645], [10.19, 7.373, 10.261], [4.978, 2.687, 8.525], [4.53, 5.24, 3.426], [2.948, 6.07, 8.102], [5.649, 0.494, 4.102], [6.291, 4.191, 1.103], [7.049, 0.406, 8.38], [5.479, 1.256, 1.189], [10.327, 8.966, 5.748], [0.033, 1.03, 0.009], [8.448, 11.059, 4.655], [7.611, 9.371, 2.298], [0.325, 1.075, 8.37], [2.138, 3.556, 8.885], [0.321, 3.199, 1.852], [4.089, 8.355, 6.718], [8.233, 4.484, 6.024], [5.916, 8.03, 4.165], [2.386, 1.115, 1.622], [6.432, 8.001, 8.918], [5.316, 3.281, 5.578]]}}, "run_times": ["melt and quench on the learned potential PET-MAD-S 1.6 (with VASP's single points, to correct its pressure), 6 runs (98 to 100 atoms): 7,437 to 9,885 s each on 4 vCPUs (AMD EPYC).", "r²SCAN+rVV10 relaxation in VASP, 6 runs (98 to 100 atoms): 530 to 1,131 s each on 16 vCPUs (AMD EPYC, Intel Xeon).", "r²SCAN response to a field in VASP, 4 runs (100 atoms): 936 to 1,925 s each on 16 vCPUs (AMD EPYC).", "r²SCAN response to a field in VASP (again, by damped steps, as the Born charges had missed their sum rule), 4 runs (100 atoms): 2,071 to 2,993 s each on 16 vCPUs (AMD EPYC).", "r²SCAN+rVV10 force constants in VASP, 4 runs (100 atoms): 1,185 to 1,568 s each on 16 vCPUs (AMD EPYC).", "r²SCAN+rVV10 elastic constants in VASP, 6 runs (98 to 100 atoms): 1,250 to 2,154 s each on 16 vCPUs (AMD EPYC, Intel Xeon).", "HSE06 levels in VASP, 4 runs (100 atoms): 161 to 259 s each on 16 vCPUs (AMD EPYC, Intel Xeon).", "r²SCAN optical spectrum in VASP, 4 runs (100 atoms): 429 to 936 s each on 16 vCPUs (AMD EPYC)."]}